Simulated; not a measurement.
{"material": "amorphous As₈Se₉₂", "nominal_atomic_percent": {"As": 8.0, "Se": 92.0}, "how_its_cells_were_made": "A learned potential (a NEP) cooled 6 melts of about 100 atoms (starting temperature 1200 K) at 0.7 K/ps, under 0.3 GPa, and another, PET-MAD, annealed them. VASP, in r²SCAN+rVV10 without spin, then relaxed each glass's atoms and volume at 0 K. The melts were cooled under a load, which was chosen to bring six trial glasses near their measured densities. So fast a quench leaves more disorder than a real glass has, and the composition may really crystallise or unmix.", "cell": "Number 3 of 6. One cell's values scatter about the glass's.", "atoms_in_the_cell": {"As": 8, "Se": 92}, "structure": {"method": "A learned potential's quench, last relaxed in r²SCAN+rVV10 by our DFT code.", "cubic_cell_side_angstrom": 14.648, "positions_angstrom": {"As": [[8.62, 5.09, 3.02], [7.39, 11.22, 12.88], [1.92, 9.89, 4.98], [12.99, 10.14, 11.49], [11.46, 4.39, 3.8], [9.49, 8.79, 10.75], [7.82, 11.14, 2.69], [11.45, 3.07, 9.16]], "Se": [[2.49, 1.5, 10.07], [7.51, 14.11, 10.08], [0.78, 14.62, 9.51], [6.45, 7.76, 1.97], [8.62, 2.95, 7.05], [13.31, 11.19, 4.39], [12.13, 8.89, 7.09], [5.51, 5.05, 6.58], [4.04, 13.02, 13.25], [11.1, 9.84, 2.56], [11.69, 11.93, 12.38], [5.75, 11.84, 1.61], [14.31, 6.82, 9.53], [4.68, 1.95, 5.05], [11.72, 14.59, 3.9], [7.65, 2.92, 3.51], [8.01, 14.56, 7.78], [2.29, 5.44, 13.82], [4.62, 0.47, 3.33], [3.12, 3.64, 0.52], [6.7, 10.22, 4.67], [2.37, 0.65, 2.4], [1.95, 12.95, 14.26], [12.12, 7.45, 8.94], [2.2, 3.84, 2.63], [5.44, 6.69, 0.07], [13.83, 3.11, 9.64], [6.42, 5.99, 3.48], [5.79, 10.94, 9.32], [12.12, 6.51, 2.71], [13.47, 13.19, 3.21], [8.95, 12.24, 14.42], [1.36, 11.45, 10.89], [7.8, 14.3, 14.36], [9.18, 1.95, 4.97], [0.08, 9.63, 13.06], [12.93, 12.98, 14.26], [10.77, 8.05, 4.01], [6.32, 4.51, 0.34], [4.23, 12.15, 5.55], [2.51, 9.47, 10.39], [11.34, 5.29, 6.06], [13.62, 3.33, 4.11], [3.66, 8.97, 3.57], [8.64, 8.36, 7.13], [2.47, 13.75, 5.79], [1.84, 12.66, 8.85], [11.81, 14.62, 7.87], [6.02, 2.77, 9.57], [2.37, 6.22, 5.43], [7.32, 5.57, 11.7], [0.64, 8.28, 1.6], [0.77, 4.51, 12.36], [5.03, 7.3, 7.09], [0.71, 7.86, 5.59], [0.0, 4.86, 8.31], [6.81, 7.87, 8.53], [8.31, 10.54, 6.38], [9.84, 14.29, 2.51], [12.44, 11.11, 7.89], [3.46, 0.84, 6.91], [2.12, 13.0, 1.96], [8.84, 5.26, 10.03], [5.79, 10.26, 14.54], [10.73, 4.23, 11.13], [13.97, 9.92, 0.66], [9.13, 1.09, 13.05], [11.37, 0.82, 10.01], [9.82, 9.17, 0.68], [12.86, 0.57, 13.59], [10.02, 10.95, 10.21], [14.0, 4.63, 1.02], [14.29, 11.64, 6.53], [4.58, 0.69, 13.1], [11.2, 7.54, 14.34], [9.91, 13.26, 7.45], [9.02, 5.19, 6.42], [11.61, 8.08, 12.06], [5.37, 13.24, 9.82], [13.29, 4.8, 13.5], [2.99, 6.09, 3.17], [10.93, 1.6, 14.5], [8.0, 8.9, 12.67], [2.72, 9.5, 1.51], [8.2, 13.22, 3.85], [4.36, 3.77, 8.18], [2.6, 1.71, 12.42], [5.89, 3.59, 11.71], [4.74, 9.77, 11.07], [13.5, 2.42, 1.97], [3.47, 10.31, 6.81], [8.61, 4.97, 0.58]]}}, "density": {"method": "The volume that VASP's r²SCAN+rVV10 gave after the learned potential's quench.", "known_error": "It was about 4% under the measured density in 32 chalcogenide glasses and films.", "g_per_cm3": 4.16}, "thermal_conductivity": {"method": "Calculated by the harmonic theory of Allen and Feldman, in r²SCAN+rVV10 without spin, by our plane-wave PAW DFT code. That relaxed the cell's atoms again at its volume, to 0.003 eV/Å, and found its force constants by perturbation theory, at 300 eV and Γ. They were interpolated to 4×4×4 wavevectors, with the long-ranged forces of the Born charges. A mode's diffusivity sums its couplings to the others by the heat flux, and we gave that sum's delta function a Gaussian's standard deviation of 0.34 meV, which is four spacings of the lower half of the modes. The modes have Bose–Einstein statistics, and the structure is frozen at every temperature. Anharmonicity, the long free paths of sound waves, any electrons' heat and a film's interfaces are left out.", "known_error": "It usually reads low, and it failed its check on changes. For about 35 chalcogenide glasses and films at room temperature, it gave a median of about 0.75 of the measured value, and 0.6 to 1.15 for eight in ten. Most bulk selenides read about 0.7, as did Ge₂Sb₂Te₅, the best-measured film, while one laboratory's films and two Te-rich glasses mostly read high. It followed the changes among bulk Ge–Ga–Se glasses, but among like tellurides it did worse than assuming none. Other temperatures are unchecked, and many such glasses soften or crystallise below 600 K.", "cautions": ["Some of these results are doubtful; see the notes after them."], "at_300_k_w_per_m_k": 0.121, "along_x_y_and_z_at_300_k_w_per_m_k": [0.111, 0.13, 0.122], "by_temperature_w_per_m_k": {"100 K": 0.113, "150 K": 0.117, "200 K": 0.119, "250 K": 0.12, "300 K": 0.121, "400 K": 0.121, "500 K": 0.122, "600 K": 0.122}, "notes_on_the_results": {"cautions": ["In this cell, some interpolated modes away from Γ are imaginary, and are left out."]}}, "dielectric_response": {"method": "Perturbation theory in r²SCAN+rVV10 by our DFT code, on one shifted k-point, with the ions' part from the harmonic modes at Γ. One soft mode can dominate that part in a cell.", "known_error": "These weren't checked against measurements, and defect levels in a quenched cell's gap can inflate them. In 99 chalcogenide cells the electronic constant was a median 6% above that of a method in VASP, and the static one 9%.", "electronic_dielectric_constant": 7.26, "static_dielectric_constant": 9.16, "mean_born_charges_e": {"As": 1.58, "Se": -0.14}}, "run_times": ["r²SCAN+rVV10 relaxation, perturbation theory with a field and Allen–Feldman sums in our DFT code (100 atoms): 1,498 s on 16 vCPUs (AMD EPYC)."]}